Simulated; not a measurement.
{"formula": "Sr2LaPd", "space_group": "Cmcm", "property": "electric field gradients and quadrupole couplings", "method": {"name": "r²SCAN", "program": "our DFT code", "known_error": "In our tests on 74 crystals, none a known magnet or with a U, 83 quadrupole couplings lay typically 10% from the measured ones, but small ones can be far off, and in four salts with nearly degenerate d orbitals Fe's Mössbauer splittings were mostly 1.6 to 3 times too large."}, "notes": ["The gradients are for atoms at rest. Vzz is the tensor's principal value of largest size. A coupling is the size of eQVzz/h, for the isotope's tabulated quadrupole moment Q (Stone, IAEA, INDC(NDS)-0833, 2021).", "The gradient at Pd is what is left of large parts that cancel. In our repeats of gradients over 0.3 × 10²¹ V/m² that passed our other checks, our DFT code's and VASP's sizes differed by over a quarter at 3 of 36 sites of Pd and 12 of 55 of Pt.", "The gradients are those of the magnetic state, whose order, uneven filling of the orbitals or slight distortion can give a site a gradient or an asymmetry that the structure's symmetry forbids. Where it makes a site's atoms differ, the largest is given. An NQR line leaves out the hyperfine field of that order, which would split it.", "The remaining notes are on the crystal's structure and ground state.", "r²SCAN can give a metal moments that are too large, or that the real one lacks, and can choose the wrong order."], "caution": "Some of these results are doubtful; see the notes after them.", "values": {"sites": {"Sr": {"Vzz_1e21_V_per_m2": -1.26, "asymmetry": 0.2, "isotope": "87Sr", "quadrupole_coupling_size_MHz": 9.28, "highest_NQR_line_MHz": 1.54}, "La": {"Vzz_1e21_V_per_m2": -3.47, "asymmetry": 0.89, "Vzz_axis": "along a", "isotope": "139La", "quadrupole_coupling_size_MHz": 17.3, "highest_NQR_line_MHz": 3.39}, "Pd": {"Vzz_1e21_V_per_m2": -15.0, "asymmetry": 0.43, "isotope": "105Pd", "quadrupole_coupling_size_MHz": 240, "highest_NQR_line_MHz": 69.7}}}, "structure": {"cell": {"a": 4.098, "b": 13.791, "c": 10.731}, "sites": [["Sr", "8f", 0, 0.1406, 0.0732], ["La", "4c", 0, 0.4069, 0.25], ["Pd", "4c", 0, 0.766, 0.25]], "relaxed_in": "r²SCAN", "starting_structure": "a guess, made by putting other elements into another crystal's structure, and relaxing or resizing it with learned potentials"}, "ground_state": {"method": "r²SCAN", "program": "our DFT code", "energy_above_hull_meV_per_atom": 87, "magnetic_order": "ferromagnetic", "kind_of_order_is_decided_in_this_method": false}, "notes_on_the_results": {"notes": ["At Sr and Pd, a coarser mesh of k-points may change the gradient by up to a quarter, or by 0.04 × 10²¹ V/m² where it is small.", "Where the asymmetry is near 1, Vzz's sign and axis say little.", "The remaining notes are on the crystal's structure and ground state.", "Another structure of this formula, one from Alexandria in space group P4/nmm, lies 53 meV per atom below the crystal."]}, "run_times": {"this_property": ["Our DFT code, r²SCAN single point with electric field gradients, 2 runs (8 atoms, spin-polarised): 57 s (1,280 k-points) and 2.0 min (648 k-points) on 16 vCPUs."]}}